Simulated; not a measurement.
{"material": "Pt(111) on SrMoO₄(001) (scheelite structure)", "family": "metal films on oxides and halides", "design": {"metal": "Pt(111)", "substrate": "SrMoO4(001)"}, "interface": "Pt(111) on SrMoO₄(001) (scheelite structure)", "metal_structure": "fcc", "model": "A clean film on a clean face, at 0 K. It is strained to a common cell with at least six of its atoms to a layer, and never to a smaller one or a multiple of that, even where the two lattices match, so it usually meets the face at many different sites. The work of adhesion is the work to part them, or twice the metal's surface energy if that is less. The contact angle follows from it by the Young–Dupré equation.", "method": "r²SCAN+rVV10 with PAW at 450 eV, in the DFT code. The learned potential PET-MAD searched for the face's reconstruction and the film's placing, and DFT relaxed the lowest that it found, with the ceramic's lower half held and the film's outer layers rigid. There is no dipole correction. Each material's crystal and surface energy, and an insulator's band edges, were calculated once beforehand, and aren't among this design's timed runs.", "check_against_measurements": {"summary": "The work of adhesion was compared with published wetting, mostly read at second hand (Harding 1970, Ogino 1973, Li 1992, Gladkikh 2015, and others). Nearly all is of liquid drops, whose works were divided by 0.78, the median ratio of the liquids' measured tensions to the calculated surface energies. On 46 pairs, changes were 0.73 J/m² off, against 0.84 for predicting none, but changes of substrate alone were no better than predicting none, and Fe, Co and Ni on silica came out about 1 J/m² too low. So the least change is supported only for a change of metal. A single contact angle, fitted to all pairs, does better, at 0.60. Pairs that reacted in the laboratory were left out, though some are allowed here, such as Ti on MgO. The angle was not scored, and the height and the barrier are unchecked. Three pairs that were found later, on Y₂O₃ and BaTiO₃, were missed by 0.4 to 0.6 J/m², and leave those figures nearly as they are. Only 16 of the listed crystals were compared, so the rest are unchecked, as are films of Sb, Bi and compounds.", "properties": {"work of adhesion": {"bar": "missed, with an error in a change of 0.73 J/m² where at most 0.45 was allowed, and 73% of signs right where 80% were needed", "least_change_taken_as_resolved": "0.8 J/m²"}}, "failed": {"a work of adhesion's change between two substrates": "an error in a change of 0.68 J/m², against a bar of 0.45 and 0.60 for predicting no change"}}, "warnings": ["There is no Hubbard U, and no spin unless the metal is a magnet, so electrons that pass to the oxide's cations are poorly described."], "work_of_adhesion_J_per_m2": 0.73, "work_to_part_J_per_m2": 0.73, "work_to_part_before_sides_relax_J_per_m2": 0.88, "work_to_part_by_PET_MAD_J_per_m2": 0.44, "given_back_as_sides_relax_J_per_m2": {"film": 0.06, "ceramic": 0.1}, "contact_angle_degrees": 131, "metal_surface_energy_J_per_m2": 2.1, "ceramic_surface_energy_mean_of_both_faces_J_per_m2": 0.67, "first_layer_above_highest_ceramic_atom_angstrom": 2.17, "first_layer_to_nearest_ceramic_atom": {"Pt–O": {"least_angstrom": 2.18, "mean_angstrom": 2.84, "film_atoms": 13, "film_atoms_near_the_least": 6, "near_means_within_angstrom": 0.35}, "Pt–Sr": {"least_angstrom": 3.23, "mean_angstrom": 3.69, "film_atoms": 13, "film_atoms_near_the_least": 6, "near_means_within_angstrom": 0.35}, "Pt–Mo": {"least_angstrom": 3.44, "mean_angstrom": 3.92, "film_atoms": 13, "film_atoms_near_the_least": 6, "near_means_within_angstrom": 0.35}}, "in_the_top_angstrom_of_a_cell_of_the_bare_face": "2 O, 1 Sr and 1 Mo", "area_angstrom2": 87.0, "film_principal_strains": [0.0608, -0.0548], "angle_as_laid_between_film_shortest_in_plane_bond_and_face_shortest_repeat_degrees": 8.1, "k_mesh": [4, 2, 1], "electron_barrier_with_HSE06_edges_eV": 1.55, "ceramic_HSE06_gap_on_its_mesh_eV": 5.23, "barrier_range_over_the_middle_atoms_eV": 0.29, "barrier_definition": "The bulk's HSE06 conduction edge, lined up on the electrostatic potential at the slab's middle atoms, less the slab's r²SCAN+rVV10 Fermi level. The range is the span of those atoms' line-ups. That span is between single sites of a thin, relaxed slab, and isn't the mean's error. In 173 test designs the innermost atoms alone moved the mean by at most about 0.25 eV.", "bulk_HSE06_and_r2SCAN_edges_seconds_on_16_CPUs": 236, "crystals": ["SrMoO₄ is indexed in I41/a, with a = 5.385 Å, c = 11.894 Å, as DFT relaxed it. It started from the Crystallography Open Database's entry 4001303, which PET-MAD relaxed first."], "structure_relaxed_by_PET_MAD": {"cell_angstrom": [[5.385, 5.385, 0.0], [-10.769, 5.385, 0.0], [0.0, 0.0, 30.896]], "elements": ["O", "O", "O", "O", "O", "O", "Sr", "Sr", "Sr", "Mo", "Mo", "Mo", "O", "O", "O", "O", "O", "O", "O", "O", "O", "O", "O", "O", "Sr", "Sr", "Sr", "Mo", "Mo", "Mo", "O", "O", "O", "O", "O", "O", "O", "O", "O", "O", "O", "O", "Sr", "Sr", "Sr", "Mo", "Mo", "Mo", "O", "O", "O", "O", "O", "O", "O", "O", "O", "O", "O", "O", "Sr", "Sr", "Sr", "Mo", "Mo", "Mo", "O", "O", "O", "O", "O", "O", "Pt", "Pt", "Pt", "Pt", "Pt", "Pt", "Pt", "Pt", "Pt", "Pt", "Pt", "Pt", "Pt", "Pt", "Pt", "Pt", "Pt", "Pt", "Pt", "Pt", "Pt", "Pt", "Pt", "Pt", "Pt", "Pt", "Pt", "Pt", "Pt", "Pt", "Pt", "Pt", "Pt", "Pt", "Pt", "Pt", "Pt", "Pt", "Pt", "Pt", "Pt", "Pt", "Pt", "Pt", "Pt", "Pt", "Pt", "Pt", "Pt", "Pt", "Pt", "Pt"], "positions_angstrom": [[-4.56, 9.26, 5.501], [0.824, 3.875, 5.501], [-4.56, 3.875, 5.501], [-0.823, 6.898, 5.5], [-6.207, 6.898, 5.5], [-0.823, 1.513, 5.5], [-8.075, 5.385, 6.461], [2.694, 5.385, 6.461], [-2.69, 5.385, 6.461], [-5.383, 8.078, 6.497], [0.002, 2.693, 6.497], [-5.383, 2.693, 6.497], [-6.678, 3.539, 7.417], [-6.678, 8.924, 7.417], [-1.293, 3.539, 7.417], [-4.088, 7.231, 7.415], [1.297, 1.846, 7.415], [1.297, 7.231, 7.415], [-1.266, 6.171, 8.418], [-6.651, 6.171, 8.418], [-1.266, 0.786, 8.418], [-4.116, 9.984, 8.419], [1.269, 4.599, 8.419], [-4.116, 4.599, 8.419], [-2.692, 8.077, 9.389], [-8.076, 8.077, 9.389], [-2.692, 2.692, 9.389], [-5.384, 5.384, 9.388], [-5.384, 10.769, 9.388], [0.001, 5.384, 9.388], [-6.14, 4.112, 10.367], [-6.14, 9.497, 10.367], [-0.756, 4.112, 10.367], [-4.629, 6.657, 10.367], [0.756, 1.272, 10.367], [0.756, 6.657, 10.367], [-1.952, 6.618, 11.474], [-7.307, 6.653, 11.42], [-1.916, 1.238, 11.478], [-3.452, 9.506, 11.421], [1.942, 4.149, 11.47], [-3.473, 4.126, 11.467], [-5.373, 8.079, 12.352], [0.011, 2.704, 12.359], [-0.028, 8.06, 12.365], [-2.717, 5.37, 12.467], [-8.072, 5.388, 12.389], [2.7, 5.387, 12.477], [-3.965, 6.183, 13.453], [-9.323, 6.176, 13.378], [1.44, 6.216, 13.434], [-6.836, 4.588, 13.385], [3.936, 4.554, 13.474], [-1.464, 4.542, 13.437], [-4.069, 8.831, 14.432], [1.444, 3.559, 14.357], [-4.038, 3.501, 14.376], [-1.465, 7.205, 14.381], [-6.696, 7.305, 14.37], [-1.378, 1.863, 14.36], [-5.583, 5.247, 15.445], [-10.587, 5.523, 15.433], [-0.027, 5.36, 15.396], [-2.86, 7.848, 15.293], [-7.901, 8.298, 15.226], [-2.712, 2.669, 15.237], [-3.614, 6.552, 16.265], [-8.603, 7.116, 16.359], [1.908, 6.835, 16.284], [-7.512, 3.62, 16.43], [3.62, 4.168, 16.255], [-1.941, 3.865, 16.31], [-5.98, 12.489, 18.501], [-1.896, 15.29, 18.441], [-3.199, 12.798, 18.501], [-7.505, 14.655, 18.479], [-8.833, 12.09, 18.46], [-4.702, 14.999, 18.48], [-10.323, 14.298, 18.535], [-6.211, 17.183, 18.528], [-11.885, 16.436, 18.649], [-13.154, 13.997, 18.593], [-9.059, 16.817, 18.483], [-15.136, 15.82, 18.584], [-10.77, 18.816, 18.598], [-4.233, 13.662, 20.832], [-5.523, 11.188, 20.883], [-1.358, 14.088, 20.857], [-5.82, 15.8, 20.884], [-7.101, 13.318, 20.856], [-2.962, 16.17, 20.774], [-8.672, 15.429, 20.79], [-9.927, 12.896, 20.858], [-10.351, 17.475, 20.893], [-11.574, 15.001, 20.916], [-7.437, 17.926, 20.863], [-13.345, 17.01, 20.856], [-14.535, 14.553, 20.879], [-2.649, 14.762, 23.129], [-3.892, 12.277, 23.129], [-5.134, 9.791, 23.129], [-4.306, 16.833, 23.129], [-5.548, 14.348, 23.129], [-6.791, 11.862, 23.129], [-7.205, 16.419, 23.129], [-8.448, 13.934, 23.129], [-8.862, 18.49, 23.129], [-10.105, 16.004, 23.129], [-11.347, 13.519, 23.129], [-11.762, 18.076, 23.129], [-13.004, 15.59, 23.129], [-5.41, 12.829, 25.396], [-1.268, 15.728, 25.396], [-2.511, 13.243, 25.396], [-7.067, 14.9, 25.396], [-8.31, 12.415, 25.396], [-4.168, 15.314, 25.396], [-9.967, 14.486, 25.396], [-5.825, 17.385, 25.396], [-11.624, 16.557, 25.396], [-12.866, 14.072, 25.396], [-8.724, 16.971, 25.396], [-14.523, 16.143, 25.396], [-10.381, 19.042, 25.396]]}, "structure_relaxed_by_DFT": {"cell_angstrom": [[5.385, 5.385, 0.0], [-10.769, 5.385, 0.0], [0.0, 0.0, 30.896]], "elements": ["O", "O", "O", "O", "O", "O", "Sr", "Sr", "Sr", "Mo", "Mo", "Mo", "O", "O", "O", "O", "O", "O", "O", "O", "O", "O", "O", "O", "Sr", "Sr", "Sr", "Mo", "Mo", "Mo", "O", "O", "O", "O", "O", "O", "O", "O", "O", "O", "O", "O", "Sr", "Sr", "Sr", "Mo", "Mo", "Mo", "O", "O", "O", "O", "O", "O", "O", "O", "O", "O", "O", "O", "Sr", "Sr", "Sr", "Mo", "Mo", "Mo", "O", "O", "O", "O", "O", "O", "Pt", "Pt", "Pt", "Pt", "Pt", "Pt", "Pt", "Pt", "Pt", "Pt", "Pt", "Pt", "Pt", "Pt", "Pt", "Pt", "Pt", "Pt", "Pt", "Pt", "Pt", "Pt", "Pt", "Pt", "Pt", "Pt", "Pt", "Pt", "Pt", "Pt", "Pt", "Pt", "Pt", "Pt", "Pt", "Pt", "Pt", "Pt", "Pt", "Pt", "Pt", "Pt", "Pt", "Pt", "Pt", "Pt", "Pt", "Pt", "Pt", "Pt", "Pt", "Pt"], "positions_angstrom": [[-4.56, 9.26, 5.501], [0.824, 3.875, 5.501], [-4.56, 3.875, 5.501], [-0.823, 6.898, 5.5], [-6.207, 6.898, 5.5], [-0.823, 1.513, 5.5], [-8.075, 5.385, 6.461], [2.694, 5.385, 6.461], [-2.69, 5.385, 6.461], [-5.383, 8.078, 6.497], [0.002, 2.693, 6.497], [-5.383, 2.693, 6.497], [-6.678, 3.539, 7.417], [-6.678, 8.924, 7.417], [-1.293, 3.539, 7.417], [-4.088, 7.231, 7.415], [1.297, 1.846, 7.415], [1.297, 7.231, 7.415], [-1.266, 6.171, 8.418], [-6.651, 6.171, 8.418], [-1.266, 0.786, 8.418], [-4.116, 9.984, 8.419], [1.269, 4.599, 8.419], [-4.116, 4.599, 8.419], [-2.692, 8.077, 9.389], [-8.076, 8.077, 9.389], [-2.692, 2.692, 9.389], [-5.384, 5.384, 9.388], [-5.384, 10.769, 9.388], [0.001, 5.384, 9.388], [-6.14, 4.112, 10.367], [-6.14, 9.497, 10.367], [-0.756, 4.112, 10.367], [-4.629, 6.657, 10.367], [0.756, 1.272, 10.367], [0.756, 6.657, 10.367], [-1.921, 6.63, 11.418], [-7.279, 6.656, 11.366], [-1.891, 1.255, 11.417], [-3.434, 9.53, 11.38], [1.955, 4.172, 11.414], [-3.454, 4.154, 11.426], [-5.34, 8.1, 12.326], [0.05, 2.73, 12.344], [0.008, 8.086, 12.351], [-2.68, 5.391, 12.428], [-8.041, 5.403, 12.354], [2.727, 5.406, 12.422], [-3.909, 6.228, 13.413], [-9.271, 6.226, 13.335], [1.493, 6.259, 13.383], [-6.794, 4.62, 13.348], [3.98, 4.594, 13.409], [-1.422, 4.576, 13.395], [-4.003, 8.903, 14.311], [1.506, 3.637, 14.273], [-3.977, 3.561, 14.3], [-1.387, 7.236, 14.31], [-6.629, 7.35, 14.306], [-1.288, 1.923, 14.311], [-5.503, 5.317, 15.41], [-10.514, 5.587, 15.4], [0.076, 5.446, 15.389], [-2.785, 7.935, 15.182], [-7.832, 8.371, 15.138], [-2.616, 2.775, 15.157], [-3.555, 6.683, 16.185], [-8.551, 7.186, 16.243], [2.025, 6.941, 16.213], [-7.443, 3.741, 16.281], [3.704, 4.239, 16.156], [-1.872, 4.007, 16.199], [-5.792, 12.624, 18.408], [-1.73, 15.413, 18.363], [-3.031, 12.902, 18.415], [-7.294, 14.807, 18.402], [-8.638, 12.246, 18.392], [-4.511, 15.128, 18.404], [-10.143, 14.446, 18.475], [-6.022, 17.324, 18.455], [-11.722, 16.57, 18.568], [-12.953, 14.17, 18.47], [-8.868, 16.969, 18.412], [-14.984, 15.931, 18.473], [-10.611, 18.942, 18.565], [-4.311, 13.591, 20.713], [-5.596, 11.103, 20.716], [-1.424, 14.009, 20.708], [-5.891, 15.731, 20.727], [-7.179, 13.237, 20.692], [-3.033, 16.107, 20.676], [-8.721, 15.385, 20.683], [-9.994, 12.853, 20.73], [-10.382, 17.426, 20.778], [-11.637, 14.937, 20.774], [-7.499, 17.862, 20.698], [-13.383, 16.948, 20.719], [-14.558, 14.517, 20.74], [-2.827, 14.585, 22.956], [-4.069, 12.099, 22.956], [-5.312, 9.614, 22.956], [-4.484, 16.656, 22.956], [-5.726, 14.17, 22.956], [-6.969, 11.685, 22.956], [-7.383, 16.241, 22.956], [-8.626, 13.756, 22.956], [-9.04, 18.312, 22.956], [-10.283, 15.827, 22.956], [-11.525, 13.342, 22.956], [-11.939, 17.898, 22.956], [-13.182, 15.413, 22.956], [-5.588, 12.652, 25.223], [-1.446, 15.551, 25.223], [-2.689, 13.066, 25.223], [-7.245, 14.723, 25.223], [-8.488, 12.237, 25.223], [-4.346, 15.137, 25.223], [-10.144, 14.308, 25.223], [-6.002, 17.208, 25.223], [-11.801, 16.38, 25.223], [-13.044, 13.894, 25.223], [-8.902, 16.794, 25.223], [-14.701, 15.965, 25.223], [-10.559, 18.865, 25.223]]}, "run_times": ["search of a film's placings with PET-MAD (124 atoms): 148 s on 16 vCPUs (AMD EPYC).", "r²SCAN+rVV10 relaxation of a slab, 5 runs (52 to 124 atoms): 73 to 464 s each on 16 vCPUs (AMD EPYC, Intel Xeon).", "r²SCAN+rVV10 levels of a slab (124 atoms): 105 s on 16 vCPUs (AMD EPYC)."]}